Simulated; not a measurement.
{"formula": "C6H12BO4N2Br", "space_group": "P1", "property": "refractive index and optical absorption", "method": {"name": "r²SCAN+rVV10 by independent particles, moved to HSE06's gap, without excitons, local fields, phonons or spin–orbit coupling", "program": "dft", "known_error": "In our tests on three crystals of molecules or rare-gas atoms the refractive index was 6 to 9% too high, partly because their relaxed cells are denser than the measured ones."}, "notes": ["Local fields, which are strong in a molecule or a molecular ion, would lower the index most along its bonds, and can halve the birefringence, though they hardly changed a carbonate's.", "The onsets rest on HSE06's gap, which is too narrow in such crystals, and leave out excitons, which lower a real edge and so take back much of that error, or reverse it. In our two tests, that gap lay 0.3 and 0.4 eV above the measured edge of absorption.", "Coordinates of k are in the reciprocal axes of the conventional cell.", "The remaining notes are on the crystal's structure and ground state.", "In a crystal of molecules, the gap in r²SCAN+rVV10 was typically 35 to 45% narrower than by G₀W₀ in our tests."], "caution": "Some of these results are doubtful; see the notes after them.", "values": {"refractive_index_at_long_wavelengths": 1.59, "electronic_permittivity": 2.52, "refractive_index_at_589_nm": 1.6, "refractive_index_at_589_nm_by_polarisation": {"at 34° from b": 1.55, "at 35° from a": 1.57, "at 50° from c": 1.69}, "birefringence_at_long_wavelengths": 0.124, "birefringence_at_589_nm": 0.132, "abbe_number": 48, "onset_of_direct_absorption_at_1_per_μm_eV": 5.47, "onset_above_band_gap_eV": 0.05, "onset_of_direct_absorption_at_10_per_μm_eV": 5.8, "direct_absorption_at_589_nm_per_μm": 0, "efficiency_of_an_ideal_solar_cell_0.5_μm_thick_by_direct_absorption_percent": 0.0}, "structure": {"cell": {"a": 5.481, "b": 5.816, "c": 9.505, "alpha": 97.62, "beta": 97.68, "gamma": 115.65}, "sites": [["C", "1a", 0, 0, 0], ["C", "1a", 0.0047, 0.4074, 0.9325], ["C", "1a", 0.1747, 0.2993, 0.521], ["C", "1a", 0.2023, 0.0967, 0.5983], ["C", "1a", 0.378, 0.9857, 0.5371], ["C", "1a", 0.855, 0.1698, 0.9927], ["H", "1a", 0.0232, 0.9346, 0.8922], ["H", "1a", -0.0039, 0.9352, 0.5912], ["H", "1a", 0.0619, 0.3825, 0.5779], ["H", "1a", 0.0601, 0.2109, 0.4088], ["H", "1a", 0.2047, 0.1089, 0.0721], ["H", "1a", 0.1447, 0.8175, 0.3367], ["H", "1a", 0.351, 0.743, 0.9406], ["H", "1a", 0.37, 0.5685, 0.076], ["H", "1a", 0.3792, 0.453, 0.521], ["H", "1a", 0.4548, 0.7901, 0.3698], ["H", "1a", 0.8286, 0.2356, 0.1009], ["H", "1a", 0.8781, 0.8323, 0.0438], ["B", "1a", 0.5796, 0.1672, 0.7782], ["O", "1a", 0.342, 0.2057, 0.7452], ["O", "1a", 0.5854, 1.0194, 0.6333], ["O", "1a", 0.5921, 0.0389, 0.8955], ["O", "1a", 0.8554, 0.4157, 0.8187], ["N", "1a", 0.2543, 0.5883, 0.9884], ["N", "1a", 0.3316, 0.8695, 0.4032], ["Br", "1a", 0.6654, 0.5607, 0.2687]], "relaxed_in": "r²SCAN+rVV10", "starting_structure": "a measured one from the Crystallography Open Database"}, "ground_state": {"method": "r²SCAN+rVV10", "program": "dft", "energy_above_hull_meV_per_atom": 152, "magnetic_order": "none"}, "notes_on_the_results": {"notes": ["Every transition is moved up by 0.96 eV, which makes the least direct gap 5.45 eV, as in HSE06. The band gap in HSE06 is 5.42 eV, and without phonons nothing is absorbed between the two.", "The transition across r²SCAN+rVV10's least direct gap, at the zone-boundary point k = (0, 0, 0.5), is weak: its Kane energy 2|p|²/m is 0.07 eV, as a mean over polarisations. The first transition at that point whose mean Kane energy is 1 eV or more lies 1.83 eV higher.", "Some polarisation reaches 1 per μm at 5.45 eV, and at 5.54 eV all of them do, a spread of 0.09 eV. The first polarisation lies at 16° from b and the last at 21° from c, 89° apart.", "Up to 12 eV, the mean ε₂, smoothed by 0.1 eV, has peaks of 0.62 at 5.9 eV, 2.4 at 7.4 eV, 2.2 at 7.8 eV and 2.5 at 10.3 eV.", "Spin–orbit coupling, which is left out, narrows the least direct gap by 0.11 eV, and may move the onsets by as much.", "The remaining notes are on the crystal's structure and ground state.", "Its volume ends 6% smaller than in the measured structure from which it began. The calculation leaves out thermal and zero-point expansion."]}, "run_times": {"this_property": ["HSE06 single point with band energies (26 atoms, 24 k-points, bands at 6 k-points): 21 s on 16 vCPUs (AMD EPYC).", "r²SCAN+rVV10 single point with independent-particle optics (26 atoms, 75 k-points, 104 bands, k·p interpolation between the k-points): 29 s on 16 vCPUs (AMD EPYC).", "r²SCAN+rVV10 single point with independent-particle optics (26 atoms, 75 k-points, 1 k-point for the optics, 40 empty bands): 21 s on 16 vCPUs (AMD EPYC).", "Together these used 19 vCPU-minutes."]}}